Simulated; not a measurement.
{"formula": "ScGaTe2", "space_group": "R-3m", "property": "optical response and colour of a metal", "method": {"name": "r²SCAN+rVV10", "program": "dft", "known_error": "In our tests on 21 metals, its reflectance near 633 nm missed the measured one by 4 percentage points in the median, but by 19 to 28 in copper, TiN and AuAl₂, and in an earlier test by 38 in VN."}, "notes": ["The spectrum is that of independent particles, without local fields or spin–orbit coupling. The free electrons' damping isn't calculated, but taken as 0.1 eV. The transitions between bands are smeared by 0.1 eV, and their lifetimes, which would smooth peaks and dips, are left out.", "A reflectance is a flat surface's at normal incidence, and the colour is that of its mirror reflection in daylight. They and ε are means over polarisations. The film is free-standing and has that mean ε, and the sunlight is AM1.5G. The sphere is far smaller than the wavelength, and a value for a range is a mean over photon energy."], "caution": "Some of these results are doubtful; see the notes after them.", "values": {"unscreened_plasma_energy_of_free_electrons_eV": null, "polarisation_of_plasmon_and_onset": "none, as they are those of the mean ε", "lowest_plasmon_eV": null, "interband_onset_eV": 1.12, "reflectance_percent": {"450 nm": 49, "550 nm": 48, "633 nm": 46, "650 nm": 45}, "permittivity_at_633_nm": {"ε1": 22, "ε2": 12}, "interband_ε2": {"0.5 eV": 0.04, "0.75 eV": 0.35, "1 eV": 0.64, "1.25 eV": 1.4, "1.5 eV": 3.7, "2 eV": 13, "3 eV": 18, "5 eV": 12}, "colour_CIELAB": {"L*": 74, "a*": -1, "b*": -2, "C*": 2}, "sunlight_absorbed_by_an_opaque_piece_percent": 58, "daylight_through_a_10_nm_film_percent": 22, "width_of_hyperbolic_range_eV": 0.0, "absorption_of_a_small_sphere_in_water_um2_per_um3": {"400 to 700 nm": 7.5, "700 to 1350 nm": 0.78}, "mean_interband_ε2_from_800_to_2500_nm": 1.1}, "structure": {"cell": {"a": 4.164, "c": 22.072}, "sites": [["Sc", "3a", 0, 0, 0], ["Ga", "3b", 0, 0, 0.5], ["Te", "6c", 0, 0, 0.2564]], "relaxed_in": "r²SCAN+rVV10", "starting_structure": "a calculated one from the Alexandria database"}, "ground_state": {"method": "r²SCAN+rVV10", "program": "dft", "energy_above_hull_meV_per_atom": 87, "magnetic_order": "none"}, "notes_on_the_results": {"notes": ["In this method it is a semimetal, whose few free carriers depend on how the Fermi level is smeared. Their plasma energy comes out about 1.2 eV (1.3 across c and 1.0 along c), which is too rough to count as a value, and the plasmon gets none either.", "Up to 8 eV, the mean ε₂ of the transitions between bands has a local peak of 21 at 2.6 eV. It first reaches 1 at 1.12 eV.", "At 633 nm, depending on the polarisation, it reflects 47% across c and 44% along c, a contrast of 2 points by the unrounded values.", "The absorption of a small sphere of it in water has no strong, clear peak between 0.5 and 5 eV, but rises to 45 μm² per μm³ by 5 eV. The sphere's plasmon needs ε₁ near −3.5 and a small ε₂.", "From 3.64 eV to 4.35 eV, ε₁ is negative for one polarisation and positive for another. But to count as hyperbolic it has to be larger in size than ε₂ in both, and no such range is 0.05 eV wide. Within that stretch it comes nearest at 4.01 eV, where ε is 2.1 + 15i across c and −2.4 + 18i along c."]}, "run_times": {"this_property": ["r²SCAN+rVV10 single point with independent-particle optics (4 atoms, 578 k-points, 289-point k-mesh for the optics, 65 bands, k·p interpolation between the k-points): 18 s on 4 vCPUs (AMD EPYC)."]}}